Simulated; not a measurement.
{"formula": "C13H6CrO5", "space_group": "P-1", "property": "relaxed structure and formation energy", "method": {"name": "r²SCAN+rVV10", "program": "dft", "known_error": "On molecular and organic crystals with hydrogen in our tests, none with a Hubbard U, it put 14 formation energies 0.1 eV per atom below their measured enthalpies, and made volumes 5% too small, on average. Its competing phases and elements may have used any of our builds. Put on one zero, their energies agreed within 0.13 meV per atom in nine of ten, but about one magnetic run in fifty ended in another state."}, "notes": ["The hull is built from a list of measured and predicted phases of these elements, in the same method. Most of those were relaxed by a learned potential and then loosely by DFT, which in a few left the potential's cell as it was.", "In our tests the cohesive energies of 22 transition metals missed by 0.4 eV per atom on average, and a compound carries its elements' errors in proportion.", "The formation energy leaves out zero-point energy, which matters with so much hydrogen.", "The cohesive energy is relative to free atoms, and not to free molecules.", "An organic compound can lie far above the hull and still keep, since its bonds change only over high barriers.", "The groups are judged by their atoms' distances, and leave out bonds to metals.", "A label such as H1 counts that element's sites, in the structure's order.", "Our list of phases has no other structure of this formula, so none was compared."], "caution": "Some of these results are doubtful; see the notes after them.", "values": {"formation_energy_eV_per_atom": -0.29, "energy_above_hull_meV_per_atom": 391, "cohesive_energy_eV_per_atom": 5.58, "band_gap_eV": 1.2, "gap_is_direct": false, "least_direct_gap_eV": 1.24, "density_g_per_cm3": 1.83, "volume_Å3_per_atom": 10.69, "magnetic_order": "none", "covalent_groups_of_non_metals_per_formula_unit": {"C10H6O2": 1, "CO": 3}, "dimensions_of_bonding": 0, "is_polar": false, "nearest_neighbours_Å": {"H–C": 1.08, "C–O": 1.15, "C–C": 1.34, "Cr–C": 1.83}, "neighbours": {"Cr": "9 C (3 at 1.83 to 1.84 and 6 at 2.18 to 2.23 Å)", "H1, H2, H3, H4, H5 and H6": "1 C at 1.08 to 1.09 Å", "C1, C8 and C10": "1 O at 1.15 to 1.16 Å and 1 Cr at 1.83 to 1.84 Å (O–C–Cr 177 to 180°)", "C2, C3, C6 and C7": "1 H at 1.08 Å, 2 C at 1.40 to 1.42 Å (C–C–C 120°) and 1 Cr at 2.21 to 2.23 Å", "C4 and C5": "3 C at 1.42 to 1.49 Å and 1 Cr at 2.18 to 2.20 Å", "C9 and C11": "1 O at 1.23 Å and 2 C at 1.46 to 1.49 Å", "C12 and C13": "1 H at 1.08 to 1.09 Å and 2 C at 1.34 to 1.47 Å (C–C–C 122 to 123°)", "O1, O2, O3, O4 and O5": "1 C at 1.15 to 1.23 Å"}, "lowest_mixture_of_other_formulas": [{"formula": "C", "share_of_atoms": 0.51}, {"formula": "Cr(OH)3", "space_group": "R-3", "share_of_atoms": 0.28, "formation_energy_eV_per_atom": -1.597, "structure_is_by_analogy": true}, {"formula": "H2O", "space_group": "R-3", "share_of_atoms": 0.18, "formation_energy_eV_per_atom": -1.067, "structure_is_from": "the Materials Project"}, {"formula": "CO2", "space_group": "Pa-3", "share_of_atoms": 0.03, "formation_energy_eV_per_atom": -1.384, "structure_is_from": "the Materials Project"}], "energy_above_that_mixture_meV_per_atom": 391}, "structure": {"cell": {"a": 6.978, "b": 7.518, "c": 10.754, "alpha": 86.71, "beta": 71.78, "gamma": 86.73}, "sites": [["Cr", "2i", 0.0687, 0.3875, 0.2324], ["H", "2i", 0.0574, 0.8838, 0.9208], ["H", "2i", 0.0694, 0.7005, 0.4794], ["H", "2i", 0.337, 0.6862, 0.7928], ["H", "2i", 0.3476, 0.5961, 0.5708], ["H", "2i", 0.4594, 0.0634, 0.6309], ["H", "2i", 0.4537, 0.16, 0.8486], ["C", "2i", 0.0474, 0.3892, 0.7836], ["C", "2i", 0.0631, 0.8466, 0.824], ["C", "2i", 0.073, 0.7429, 0.573], ["C", "2i", 0.0913, 0.1487, 0.352], ["C", "2i", 0.0954, 0.0947, 0.227], ["C", "2i", 0.222, 0.7374, 0.7508], ["C", "2i", 0.227, 0.6851, 0.6249], ["C", "2i", 0.233, 0.419, 0.0632], ["C", "2i", 0.2631, 0.1002, 0.403], ["C", "2i", 0.2611, 0.483, 0.2878], ["C", "2i", 0.2671, 0.9812, 0.1492], ["C", "2i", 0.423, 0.9795, 0.3262], ["C", "2i", 0.4258, 0.9269, 0.2083], ["O", "2i", 0.1223, 0.2516, 0.7954], ["O", "2i", 0.2688, 0.1603, 0.5053], ["O", "2i", 0.2729, 0.9298, 0.0419], ["O", "2i", 0.3356, 0.4397, 0.9566], ["O", "2i", 0.383, 0.5372, 0.3264]], "relaxed_in": "r²SCAN+rVV10", "before_relaxation": {"source": "a measured one from the Crystallography Open Database", "space_group": "P-1", "cell": {"a": 7.118, "b": 7.678, "c": 10.946, "alpha": 87.06, "beta": 73.48, "gamma": 86.17}, "sites": [["Cr", "2i", 0.0685, 0.3858, 0.234], ["H", "2i", 0.053, 0.883, 0.909], ["H", "2i", 0.055, 0.707, 0.508], ["H", "2i", 0.309, 0.685, 0.798], ["H", "2i", 0.315, 0.607, 0.589], ["H", "2i", 0.474, 0.052, 0.631], ["H", "2i", 0.481, 0.133, 0.837], ["C", "2i", 0.0448, 0.3893, 0.7839], ["C", "2i", 0.0625, 0.8407, 0.8232], ["C", "2i", 0.0662, 0.739, 0.5779], ["C", "2i", 0.0927, 0.1523, 0.3507], ["C", "2i", 0.0939, 0.1006, 0.2282], ["C", "2i", 0.2146, 0.7309, 0.7531], ["C", "2i", 0.2162, 0.6795, 0.63], ["C", "2i", 0.2301, 0.4112, 0.0683], ["C", "2i", 0.2605, 0.1007, 0.4023], ["C", "2i", 0.2598, 0.4812, 0.2903], ["C", "2i", 0.2621, 0.9897, 0.1519], ["C", "2i", 0.4183, 0.9857, 0.3257], ["C", "2i", 0.4198, 0.9358, 0.2108], ["O", "2i", 0.1154, 0.2536, 0.7947], ["O", "2i", 0.2656, 0.1532, 0.5049], ["O", "2i", 0.2662, 0.9413, 0.0466], ["O", "2i", 0.3318, 0.4253, 0.9659], ["O", "2i", 0.3797, 0.5367, 0.3269]]}}, "measured": ["Measured at 200 K: a = 7.118 Å, b = 7.678 Å, c = 10.946 Å, α = 87.06°, β = 73.48° and γ = 86.17° (Chemical communications (Cambridge, England), 2004; COD 7102713). The relaxed volume is 6.5% smaller. In the measured cell, the relaxed fractional coordinates put every atom but H within 0.15 Å of its measured place, and every H within 0.31 Å. A measured place of H is often rough, above all where it was found with X-rays, which hardly see H and put it too near the atom that it is bonded to."], "notes_on_the_results": {"notes": ["DFT reaches this structure both by itself and after a learned potential has taken the relaxation's first steps. No distortion of lower symmetry was looked for, except any that an order of spins or orbitals brings, so the crystal may be unstable against one.", "Its volume ends 7% smaller than in the measured structure from which it began. The calculation leaves out thermal and zero-point expansion.", "The strongest bonds, judged by their lengths, form separate CrH₆C₁₃O₅ groups, and the shortest contact between those is H–O at 2.24 Å. Between atoms other than H it is O–O at 2.94 Å.", "The formation energy is relative to antiferromagnetic bcc Cr, H₂ molecules, graphite and O₂ molecules.", "No moments survive from a start with parallel spins.", "The band gap is indirect, from the zone-boundary point k = (0, 0, 0.5) to the zone-boundary point k = (0.5, 0, 0.5). The least direct gap lies at the zone-boundary point k = (0.5, 0, 0.5). Here k is in the reciprocal axes of the conventional cell.", "In our tests on crystals of molecules, so narrow a gap in r²SCAN+rVV10 was typically 25 to 40% narrower than HSE06's."]}, "run_times": {"relaxation_and_ground_state": ["The learned potential PET-OMat, first guess at the structure, which DFT may not use (50 atoms): 39 s on 4 vCPUs (AMD EPYC).", "r²SCAN+rVV10 single point, 2 runs (50 atoms, 18 k-points, spin-polarised): 15 to 17 s each on 16 vCPUs (AMD EPYC).", "r²SCAN+rVV10 relaxation, 5 runs (50 atoms): from 9 s (24 k-points, 2 steps) to 25 s (90 k-points, 2 steps) on 16 vCPUs (AMD EPYC), summing to 86 s.", "r²SCAN+rVV10 single point with band energies, 2 runs (50 atoms, 24 k-points): 15 s (bands at 30 k-points) and 17 s (bands at 82 k-points) on 16 vCPUs (AMD EPYC).", "Together these used 43 vCPU-minutes."]}}